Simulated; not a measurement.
{"formula": "CoRh2", "space_group": "Cm", "property": "magnetic ground state among collinear orders", "method": {"name": "r²SCAN", "program": "dft", "known_error": "On metals of V to Ni other than oxides and halides in our tests, it told rightly whether a magnet has a net moment or is an antiferromagnet in 82 of 96, made strong magnets' net moments 14% too large on average, and gave moments to 13 of 22 that have no magnetic order. Its competing phases and elements may have used any of our builds. Put on one zero, their energies agreed within 0.13 meV per atom in nine of ten, but about one magnetic run in fifty ended in another state."}, "notes": ["The moments are spins alone, and a site's is that within a sphere whose radius is about 0.4 of its atom's shortest bond.", "A label such as Co1 counts that element's sites, in the structure's order.", "Moments that are too large can reverse the polarisation's sign, as they do in iron.", "r²SCAN puts the magnetic metals Cr, Fe and Co too low in energy beside many of their compounds, so one that has been made can seem unstable, most of all where that element is among its competing phases.", "In our tests r²SCAN made most magnetic metals' net moments too large, a few by over half. A weak moment can be several times too large, and even a large one may not be real."], "caution": "Some of these results are doubtful; see the notes after them.", "structure": {"cell": {"a": 9.619, "b": 2.666, "c": 6.294, "beta": 104.22}, "sites": [["Co", "2a", 0, 0, 0], ["Co", "2a", 0.3351, 0, 0.678], ["Rh", "2a", 0.053, 0, 0.6241], ["Rh", "2a", 0.3935, 0, 0.2823], ["Rh", "2a", 0.6698, 0, 0.3403], ["Rh", "2a", 0.7261, 0, 0.9471]], "relaxed_in": "r²SCAN", "starting_structure": "a calculated one from the Alexandria database"}, "values": {"magnetic_order": "ferromagnetic", "kind_of_order_is_decided_in_this_method": true, "net_moment_μB_per_formula_unit": 3.3, "magnetisation_T": 0.98, "site_moments_μB": {"Co1": 2.25, "Co2": 2.22, "Rh1": 0.67, "Rh2": 0.47, "Rh3": 0.61, "Rh4": 0.74}, "spin_polarisation_at_fermi_level_percent": -8, "list_of_orders": [{"order": "parallel spins", "energy_meV_per_magnetic_atom": 0}, {"order": "spins opposed in none of the Co1–Co2 pairs at 2.61 Å, none at 4.21 Å and all at 4.67 Å", "energy_meV_per_magnetic_atom": 37}, {"order": "spins opposed in none of the Co1–Co2 pairs at 2.61 Å, all at 4.21 Å and all at 4.67 Å", "energy_meV_per_magnetic_atom": 84}, {"order": "spins opposed in none of the Co1–Co2 pairs at 2.61 Å, all at 4.21 Å and none at 4.67 Å", "energy_meV_per_magnetic_atom": 91}, {"order": "spins opposed in all of the Co1–Co2 pairs at 2.61 Å, none at 4.21 Å and none at 4.67 Å", "energy_meV_per_magnetic_atom": 173}]}, "ground_state": {"method": "r²SCAN", "program": "dft", "energy_above_hull_meV_per_atom": 40}, "notes_on_the_results": {"notes": ["By their coarse meshes of k-points, the list's energies can be several meV off.", "The polarisation is averaged over about 0.1 eV, and is negative since it favours the minority spin.", "This is the lowest state found from 15 collinear starts. The list's distances and energies, per Co, are from rougher runs with fewer k-points, on the structure relaxed from parallel spins. With the two compared states relaxed and with the full k-points, the best other state lies 35 meV per Co higher. The list leaves out further states, from +133 up.", "The ground state leaves out spin–orbit coupling, which is strong on Rh, and can change or remove the moments, and with them the order and any gap."]}}